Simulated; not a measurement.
{"formula": "Mn2Fe4Ga2C", "space_group": "P4/mmm", "property": "magnetocrystalline anisotropy and orbital moments", "method": {"name": "r²SCAN with spin–orbit coupling, in the projected form, by second variation, summed by tetrahedra, without the spins' canting", "program": "dft", "known_error": "On 20 ferromagnetic metals in our tests, given their measured structures and orders, it had the measured easy direction for 16 and the anisotropy constant within a factor of two for 10, but another order can reverse its sign. r²SCAN has no unique form for spins that can tilt. On 60 random magnets with small cells, in the DFT code but with smearing, older PAW data and coarser k-meshes, the spin–orbit part in its multicollinear form, which we trust less, differed from the projected form's by a median of 21%, and had the other sign for 6."}, "notes": ["The anisotropy is for 0 K, and includes the dipolar energy. We haven't tested the orbital moments against measurements.", "An element's sites are numbered as they come in the structure.", "The remaining notes are on the crystal's structure and ground state.", "r²SCAN puts the magnetic metals Cr, Fe and Co too low in energy beside many of their compounds, so one that has been made can seem unstable, most of all where that element is among its competing phases.", "r²SCAN can give a metal moments that are too large, or that the real one lacks, and can choose the wrong order."], "values": {"anisotropy_constant_MJ_per_m3": -0.32, "anisotropy_energy_meV_per_magnetic_atom": -0.036, "easy_plane_at_right_angles_to": "c", "direction_is_clear_of_the_k_point_error": true, "field_that_turns_it_out_of_the_plane_T": 0.46, "spin_magnetisation_T": 1.77, "orbital_moments_μB": {"spins along c": {"Mn": 0.01, "Fe1": 0.06, "Fe2": 0.057, "Ga": -0.002, "C": -0.002}, "spins along a": {"Mn": 0.018, "Fe1": 0.052, "Fe2": 0.059, "Ga": -0.002, "C": -0.002}}}, "structure": {"cell": {"a": 4.016, "c": 6.741}, "sites": [["Mn", "2e", 0, 0.5, 0.5], ["Fe", "2f", 0, 0.5, 0], ["Fe", "2g", 0, 0, 0.2147], ["Ga", "2h", 0.5, 0.5, 0.2347], ["C", "1b", 0, 0, 0.5]], "relaxed_in": "r²SCAN", "starting_structure": "a calculated one, made by putting other elements into a structure from the Materials Project or the Crystallography Open Database and relaxing it with the learned potential PET-OMat"}, "ground_state": {"method": "r²SCAN", "program": "dft", "energy_above_hull_meV_per_atom": 42, "magnetic_order": "ferromagnetic"}, "notes_on_the_results": {"notes": ["Spin–orbit coupling is added to the collinear state by second variation. In r²SCAN the spin moments within atomic spheres are Mn 2.97, Fe1 2.80, Fe2 2.44, Ga −0.14, C −0.23 μB. The magnetic atoms are taken to be those of Mn, Fe1 and Fe2.", "The spins lie in the plane at right angles to c. Along c they cost 0.0364 meV per magnetic atom more, so K = −0.322 MJ/m³, to within about 0.025 from the k-points and how they are summed.", "In meV per magnetic atom, the energy along a less that along c is made of −0.0286 from spin–orbit coupling in second variation with smearing, −0.0055 from removing the smearing and −0.0022 from the dipolar fields between the atoms (without a sample's shape). Half the change in each element's spin–orbit energy is Mn −0.0045, Fe −0.0214, Ga −0.0008, C −0.0004. That splits what two elements cause together equally between them, and would add up to the first part if second order were exact.", "Orbital moments are means over a site's atoms, projected on orthogonalised (Löwdin) atomic orbitals, in second variation, and positive where parallel to the atom's spin.", "As a magnet it has no easy axis, and so no magnetic hardness.", "The dipolar part is summed over the spin density of the run without spin–orbit coupling. It leaves out each atom's field on itself, taking an atom to be all the points that lie nearest to it. With touching spheres as the atoms, it would be −0.0023 meV per magnetic atom, in place of −0.0022.", "In its projected form, r²SCAN sees the spin density only along the direction that is being tested, so a tilt of the spins away from that direction has no exchange field. Symmetry lets the spins cant when they lie along some of these directions. The projected form leaves out the energy of that canting, which can exceed the whole anisotropy, and reverse its sign.", "The finest k-mesh has 3,456 points. The directions' energies are summed on it by tetrahedra, which have no smearing but converge more slowly with the k-mesh. The density, the spin and orbital moments and the elements' shares have a Gaussian smearing of 0.1 eV. The PAW data and the cutoff, of 561 eV, are the defaults of the DFT code."]}, "run_times": {"this_property": ["r²SCAN single point (9 atoms, 432 k-points, spin-polarised): 27 s on 4 vCPUs (Intel Xeon).", "NumPy and SciPy, dipolar sum over the spin density: 8 s on 4 vCPUs (Intel Xeon).", "r²SCAN single point with force-theorem magnetic anisotropy, continued from the converged state (9 atoms, 432 k-points, 3,456-point k-mesh for the non-self-consistent bands, spin-polarised): 8.9 min on 4 vCPUs (Intel Xeon).", "Together these used 38 vCPU-minutes."]}}